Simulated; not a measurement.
{"formula": "Ba4CaH10", "space_group": "R-3m", "property": "orbital make-up of the electronic states", "method": {"name": "r²SCAN, with Löwdin's projections of the states", "program": "our DFT code", "known_error": "In our tests on 61 crystals, our DFT code and VASP agreed within 0.05 eV on a centre and 1 point on a share nine times in ten, but another choice of orbitals often changes a share by 10 to 60% of itself, and typically moves a centre by 0.1 eV, or by 0.3 for an early metal's d and 0.7 for a metal's p."}, "notes": ["Our DFT code projects the states on free atoms' orbitals, made orthogonal by Löwdin's method, and our own script averages over energy, so counts and shares are approximate.", "A shell's centre is the mean energy of the middle 80% of its filled states, over all its element's atoms, and its marks are the means around their 10% and 90% points. Its count includes its share of the bonds, so a formally empty shell has one too.", "Energies are from the valence-band top, and states are counted down to −12 eV, or −17 for Ba 5p. A shell may have gaps between its marks, so its centre is a mean and needn't be a level. Weight in a distant band can pull a mark far out, and the centre too.", "The shares of the highest filled and the lowest empty state are means over any states that are degenerate with them. Those within 0.3 eV can differ, since a flatter band nearby can outweigh that state.", "The rest of the states lies in shells that aren't named, such as most elements' outer s, or in no orbital, as between the atoms. Most metals' empty p shells aren't projected on, so their neighbours' counts and shares take in part of that weight.", "The empty d shells of Ba and Ca are projected on for the shares, and not for the counts.", "The d shells of Ba and Ca are wide enough to take in part of the neighbours' states, so their weight in the filled states can be too high.", "These states are calculated without spin–orbit coupling, which would split Ba 5p."], "values": {"filled_shells": {"Ba 5p": {"electrons_per_atom": 6.0, "centre_eV": -12.71, "lower_mark_eV": -13.0, "upper_mark_eV": -12.5}, "H 1s": {"electrons_per_atom": 1.6, "centre_eV": -2.07, "lower_mark_eV": -3.0, "upper_mark_eV": -1.3}}, "shares_within_0.3_eV_of_the_valence_band_top_percent": {"H 1s": 80, "Ba 5d": 12, "Ca 3d": 4, "the rest": 3}, "shares_within_0.3_eV_of_the_conduction_band_bottom_percent": {"Ba 5d": 88, "Ca 3d": 3, "H 1s": 1, "the rest": 8}, "shares_of_the_highest_filled_state_percent": {"H 1s": 87, "Ba 5d": 9, "the rest": 4}, "shares_of_the_lowest_empty_state_percent": {"Ba 5d": 86, "Ca 3d": 5, "the rest": 9}}, "structure": {"cell": {"a": 4.374, "c": 53.047}, "sites": [["Ba", "6c", 0, 0, 0.2016], ["Ba", "6c", 0, 0, 0.395], ["Ca", "3a", 0, 0, 0], ["H", "6c", 0, 0, 0.0434], ["H", "6c", 0, 0, 0.1499], ["H", "6c", 0, 0, 0.2536], ["H", "6c", 0, 0, 0.3447], ["H", "6c", 0, 0, 0.4471]], "relaxed_in": "r²SCAN", "starting_structure": "a calculated one from the Alexandria database"}, "ground_state": {"method": "r²SCAN", "program": "our DFT code", "energy_above_hull_meV_per_atom": 66, "magnetic_order": "none"}, "notes_on_the_results": {"notes": ["The highest energy at which Ba 5p holds most of the states is −12.43 eV, and the next band begins 8.05 eV above that.", "The remaining notes are on the crystal's structure and ground state.", "At its size, the gap in r²SCAN is typically 20 to 40% too narrow, by our tests, and can be under half the real one."]}, "run_times": {"this_property": ["Our DFT code, r²SCAN single point with density of states, 2 runs (15 atoms, 7×7×7 k-mesh, 15×15×15 k-mesh for the density of states): 36 to 45 s each on 16 vCPUs (Intel Xeon).", "Of these, the runs added for the analysis of the shells (methods run: r²SCAN) used 9.6 vCPU-minutes.", "Of these, the runs added for the analysis of the band edges (methods run: r²SCAN) used 12 vCPU-minutes.", "A calculation may also rest on runs that weren't added for it."]}}